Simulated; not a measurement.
{"formula": "BaFe2O(BO3)2", "space_group": "R32", "property": "relaxed structure and formation energy", "method": {"name": "r²SCAN+U (U = 2.5 eV on Fe)", "program": "dft", "known_error": "On oxides and halides with a U in our tests, it missed measured formation enthalpies by 0.03 eV per atom and volumes by 1% on average. Its competing phases and elements may have used any of our builds. Put on one zero, their energies agreed within 0.13 meV per atom in nine of ten, but about one magnetic run in fifty ended in another state."}, "notes": ["A learned potential took the relaxation's first steps, and DFT finished it. No distortion of lower symmetry was looked for, except any that an order of spins or orbitals brings, so the crystal may be unstable against one.", "The hull is built from a list of measured and predicted phases of these elements, in the same method. Most of those were relaxed by a learned potential and then loosely by DFT, which in a few left the potential's cell as it was.", "The energies of the metals with a U, and of O₂, F₂ and Cl₂, each have a shift that is fitted to measured formation enthalpies.", "A label such as O1 counts that element's sites, in the structure's order.", "The formation energy is relative to bcc Ba, Fe's fitted energy, α-rhombohedral B and O₂'s fitted energy.", "Our list of phases has no other structure of this formula, so none was compared.", "Its gap is called direct or indirect in the zone of the magnetic cell, which is twice as large as the crystal's primitive cell and folds its bands.", "In our tests on oxides, the gap in r²SCAN with a U missed measured ones by 0.5 eV on average, and was about as often too wide as too narrow.", "r²SCAN+U can choose the wrong magnetic order, or give one to a crystal that really has none."], "caution": "Some of these results are doubtful; see the notes after them.", "structure": {"cell": {"a": 5.148, "c": 25.485}, "sites": [["Ba", "3a", 0, 0, 0], ["Fe", "6c", 0, 0, 0.4303], ["B", "6c", 0, 0, 0.2658], ["O", "3b", 0, 0, 0.5], ["O", "18f", 0.0405, 0.4388, 0.9348]], "relaxed_in": "r²SCAN+U (U = 2.5 eV on Fe)", "before_relaxation": {"source": "a calculated one from the Alexandria database", "space_group": "R32", "cell": {"a": 5.182, "c": 26.128}, "sites": [["Ba", "3a", 0, 0, 0], ["Fe", "6c", 0, 0, 0.4303], ["B", "6c", 0, 0, 0.2657], ["O", "3b", 0, 0, 0.5], ["O", "18f", 0.0407, 0.4372, 0.9347]]}}, "values": {"formation_energy_eV_per_atom": -2.391, "energy_above_hull_meV_per_atom": 61, "band_gap_eV": 3.42, "gap_is_direct": false, "least_direct_gap_eV": 3.43, "density_g_per_cm3": 3.26, "volume_Å3_per_atom": 16.25, "magnetic_order": "antiferromagnetic", "kind_of_order_is_decided_in_this_method": true, "net_moment_μB_per_formula_unit": 0.0, "dimensions_of_bonding": 3, "is_polar": false, "nearest_neighbours_Å": {"B–O": 1.37, "Fe–O": 1.78, "Ba–O": 2.73}, "neighbours": {"Ba": "6 O at 2.73 Å [BaO₆ trigonal prism; 6 more O at 3.43 Å]", "Fe": "4 O (1 at 1.78 and 3 at 1.90 Å) [FeO₄ tetrahedron, angles 103 to 115°]", "B": "3 O at 1.37 Å", "O1": "2 Fe at 1.78 Å (180° apart)", "O2": "1 B at 1.37 Å, 1 Fe at 1.90 Å (B–O–Fe 139°) and 1 Ba at 2.73 Å"}, "shortest_distances_of_other_pairs_Å": {"Fe–Fe": 3.55, "Ba–Fe": 3.86}, "lowest_mixture_of_other_formulas": [{"formula": "BaB2O4", "space_group": "P2_1/c", "share_of_atoms": 0.583, "formation_energy_eV_per_atom": -2.987, "structure_is_from": "our own calculations"}, {"formula": "Fe2O3", "space_group": "R-3c", "share_of_atoms": 0.417, "formation_energy_eV_per_atom": -1.703, "structure_is_from": "the Materials Project"}], "energy_above_that_mixture_meV_per_atom": 61}, "notes_on_the_results": {"notes": ["Through its 6 O, Ba shares corners with 6 Fe and 6 B. Through its 4 O, Fe shares corners with 3 Ba, 1 Fe (Fe–O–Fe 180°) and 3 B. Through its 3 O, B shares corners with 3 Ba and 3 Fe.", "The BaB₂O₄ in the mixture lies 8 meV per atom below a measured form, which is in space group R3c (COD 2015570).", "In its magnetic order, a distortion shifts atoms by up to 0.01 Å, which is averaged out in the structure that is given.", "Occupations of the d shells' natural orbitals, out of 1 for each spin, with U = 2.5 eV on Fe: Fe, majority 1.00 × 2, 0.99 × 3 and minority 0.22, 0.21 × 2, 0.11 × 2."]}, "run_times": {"relaxation_and_ground_state": ["The learned potential PET-OMat, first guess at the structure, which DFT may not use (12 atoms): 8 s on 4 vCPUs (AMD EPYC).", "r²SCAN+U single point, 11 runs: from 8 s (12 atoms, 49 k-points, light settings) to 35 s (12 atoms, 242 k-points, spin-polarised) on 4 vCPUs (AMD EPYC), summing to 2.9 min.", "r²SCAN+U single point, 7 runs (24 atoms, spin-polarised): from 10 s (32 k-points, light settings) to 44 s (120 k-points) on 16 vCPUs (AMD EPYC), summing to 2.4 min.", "r²SCAN+U relaxation (12 atoms, 49 k-points, spin-polarised, 6 steps): 24 s on 4 vCPUs (AMD EPYC).", "r²SCAN+U relaxation, 2 runs (24 atoms, 24 k-points, spin-polarised, 6 steps): 17 to 28 s each on 16 vCPUs (AMD EPYC).", "r²SCAN+U single point with band energies, 2 runs (24 atoms, 120 k-points, spin-polarised): 34 s (bands at 25 k-points) and 55 s (bands at 44 k-points) on 16 vCPUs (AMD EPYC).", "Together these used 88 vCPU-minutes."]}}